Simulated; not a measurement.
{"formula": "Cs2KGaAs2", "space_group": "Ibam", "property": "relaxed structure and formation energy", "method": {"name": "r²SCAN+rVV10", "program": "dft"}, "notes": ["A learned potential took the relaxation's first steps, and DFT finished it. No distortion of lower symmetry was looked for, except any that an order of spins or orbitals brings, so the crystal may be unstable against one.", "The hull is built from a list of measured and predicted phases of these elements, in the same method. Most of those were relaxed by a learned potential and then loosely by DFT, which in a few left the potential's cell as it was.", "Our list of phases has no other structure of this formula, so none was compared.", "The gap in r²SCAN+rVV10 is typically 20 to 30% too narrow, by our tests."], "values": {"formation_energy_eV_per_atom": -0.636, "energy_above_hull_meV_per_atom": 0, "cohesive_energy_eV_per_atom": 2.57, "band_gap_eV": 1.12, "gap_is_direct": false, "least_direct_gap_eV": 1.16, "density_g_per_cm3": 4.29, "volume_Å3_per_atom": 33.85, "magnetic_order": "none", "dimensions_of_bonding": 3, "is_polar": false, "nearest_neighbours_Å": {"Ga–As": 2.56, "K–As": 3.26, "Cs–As": 3.5}, "neighbours": {"Cs": "4 As (1 at 3.50, 2 at 3.72 and 1 at 3.83 Å), 2 Ga at 3.71 Å and 2 K at 3.76 Å [1 more As at 4.09 Å]", "K": "4 As at 3.26 Å [KAs₄, with angles of 83, 117 and 132°]", "Ga": "4 As at 2.56 Å [GaAs₄ tetrahedron, angles 96 to 117°]", "As": "2 Ga at 2.56 Å (84° apart), 2 K at 3.26 Å and 4 Cs (1 at 3.50, 2 at 3.72 and 1 at 3.83 Å)"}, "shortest_distances_of_other_pairs_Å": {"K–K": 3.41, "Ga–Ga": 3.41, "K–Ga": 3.79}, "lowest_mixture_of_other_formulas": [{"formula": "Cs3GaAs2", "space_group": "P2_1/c", "share_of_atoms": 0.667, "formation_energy_eV_per_atom": -0.654, "structure_is_from": "the Materials Project"}, {"formula": "K3GaAs2", "space_group": "Ibam", "share_of_atoms": 0.333, "formation_energy_eV_per_atom": -0.594, "structure_is_from": "Alexandria"}], "energy_above_that_mixture_meV_per_atom": -2}, "structure": {"cell": {"a": 7.59, "b": 15.682, "c": 6.826}, "sites": [["Cs", "8j", 0.2436, 0.3261, 0], ["K", "4a", 0, 0, 0.25], ["Ga", "4b", 0.5, 0, 0.25], ["As", "8j", 0.1796, 0.585, 0]], "relaxed_in": "r²SCAN+rVV10", "before_relaxation": {"source": "a calculated one from the Alexandria database", "space_group": "Ibam", "cell": {"a": 7.888, "b": 16.069, "c": 6.968}, "sites": [["Cs", "8j", 0.2236, 0.327, 0], ["K", "4a", 0, 0, 0.25], ["Ga", "4b", 0.5, 0, 0.25], ["As", "8j", 0.1802, 0.5818, 0]]}}, "notes_on_the_results": {"notes": ["Through its 4 As, Ga shares edges with 2 Ga. That count leaves out Cs and K.", "The formation energy is relative to bcc Cs, bcc K, α-Ga and grey As.", "No moments survive from a start with parallel spins.", "The band gap is indirect, from a point near k = (0, 0.5, 0) to Γ. At their nearest, the two edges' k-points lie 0.20 Å⁻¹ apart. The least direct gap lies at Γ. Here k is in the reciprocal axes of the conventional cell."], "on_the_method": {"known_error": "On compounds with a large volume per atom in our tests, it missed measured formation enthalpies by 0.06 eV per atom and volumes by 1.7% on average. Its competing phases and elements may have used any of our builds. Put on one zero, their energies agreed within 0.13 meV per atom in nine of ten, but about one magnetic run in fifty ended in another state."}}, "run_times": {"relaxation_and_ground_state": ["The learned potential PET-MAD, first guess at the structure, which DFT may not use (12 atoms): 14 s on 4 vCPUs (Intel Xeon).", "r²SCAN+rVV10 single point, 2 runs (12 atoms): 18 s (24 k-points, spin-polarised) and 21 s (96 k-points) on 4 vCPUs (Intel Xeon).", "r²SCAN+rVV10 relaxation (12 atoms, 48 k-points, 7 steps): 15 s on 16 vCPUs (Intel Xeon).", "r²SCAN+rVV10 single point with band energies (12 atoms, 32 k-points, bands at 30 k-points): 16 s on 16 vCPUs (Intel Xeon).", "r²SCAN+rVV10 single point with band energies (12 atoms, 32 k-points, bands at 11 k-points): 12 s on 4 vCPUs (Intel Xeon).", "Together these used 13 vCPU-minutes."]}}